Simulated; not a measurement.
{"formula": "Hf2Rh", "space_group": "Fd-3m", "property": "plasma frequency and Fermi velocity", "method": {"name": "r²SCAN", "program": "The DFT code and BoltzTraP2 26.3.1", "known_error": "In our tests on 28 metals, its plasma frequencies missed the measured ones by 13% in the median and were mostly too high, most of all in the magnets Fe and FeSn, at 1.7 and 2.6 times the measured."}, "notes": ["BoltzTraP2 interpolated the bands from 120 irreducible k-points. The sums over the Fermi surface are at 300 K, without spin–orbit coupling. The plasma frequency is Drude's, unscreened. All electrons are taken to have one mean free path λ, which isn't calculated. Correlations that make electrons heavier are left out."], "structure": {"origin_choice": 2, "cell": {"a": 12.304}, "sites": [["Hf", "16c", 0, 0, 0], ["Hf", "48f", 0.4389, 0.125, 0.125], ["Rh", "32e", 0.2218, 0.2218, 0.2218]], "relaxed_in": "r²SCAN", "starting_structure": "a calculated one from the Materials Project"}, "values": {"plasma_frequency_eV": 2.19, "rms_fermi_velocity_1e5_m_per_s": 2.2, "resistivity_times_mean_free_path_1e-16_ohm_m2": 23.6}, "ground_state": {"method": "r²SCAN", "program": "dft", "energy_above_hull_meV_per_atom": 0, "magnetic_order": "none"}, "notes_on_the_results": {"notes": ["On their own k-mesh, these sums have 0.73 states per eV and atom at the Fermi level."]}, "run_times": {"this_property": ["r²SCAN single point with band energies, 7 runs (24 atoms, 5×5×5 k-mesh): from 15 s (bands at 16 k-points) to 2.2 min (bands at 320 k-points) on 16 vCPUs (AMD EPYC), summing to 8.3 min.", "BoltzTraP2, band interpolation and Boltzmann transport, 4 runs (24 atoms): from 4 s (11 bands, 16 irreducible k-points) to 5 s (12 bands, 120 irreducible k-points) on 4 vCPUs (AMD EPYC), summing to 18 s.", "Together these used 2.2 vCPU-hours."]}}